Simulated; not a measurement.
{"formula": "Ti3NbMo", "space_group": "C2/m", "property": "altermagnetism and spin splitting", "method": {"name": "r²SCAN", "program": "dft", "known_error": "Its classing of a given order agreed with a second analysis for all 137 antiferromagnets in our tests, so it is as sure as the calculated order and structure."}, "caution": "The crystal's structure or ground state is in some doubt; see the notes after the results.", "values": {"is_altermagnet": false, "largest_spin_moment_within_a_sphere_μB": 0.43}, "structure": {"cell": {"a": 16.295, "b": 3.194, "c": 6.623, "beta": 101.56}, "sites": [["Ti", "4i", 0.0003, 0, 0.2817], ["Ti", "4i", 0.1922, 0, 0.3619], ["Ti", "4i", 0.4087, 0, 0.9548], ["Nb", "4i", 0.1991, 0, 0.8463], ["Mo", "4i", 0.395, 0, 0.4338]], "relaxed_in": "r²SCAN", "starting_structure": "a calculated one from the Alexandria database"}, "ground_state": {"method": "r²SCAN", "program": "dft", "energy_above_hull_meV_per_atom": 30, "magnetic_order": "antiferromagnetic", "kind_of_order_is_decided_in_this_method": false}, "notes_on_the_results": {"notes": ["In the calculated order, spins are opposed in all of the Ti3–Ti3 pairs at 2.91 Å and in all at 3.19 Å. An element's sites are numbered as they come in the structure. The real crystal's pattern can be another.", "It isn't an altermagnet, since a translation takes one spin's atoms to the other's, which makes the two spins' bands the same at every k-point. None of the orders that were searched is one.", "The remaining notes are on the crystal's structure and ground state.", "The magnetic order is undecided, since the lowest states are too close to rank with confidence. Only some starts reach its moments, and DFT often gives such a metal moments that the real one lacks, so this one's may not be real."]}}